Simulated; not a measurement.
{"formula": "Li2Mg3Si2", "space_group": "R3m", "property": "Bader charges", "method": {"name": "r²SCAN, with Bader's analysis of the density", "program": "our DFT code", "known_error": "In our tests on over 100 crystals, our DFT code's and VASP's mean charges of an element differed by 0.01 e in the median, and by about 0.3 e at most, in perchlorates, where our DFT code's match a calculation with all the electrons."}, "notes": ["A Bader charge is not an oxidation state: in a salt it's usually smaller, and in an alloy it also counts how the atoms share the space.", "Our own script averages the atoms' charges, and gives any maximum of the density on a bond between two like atoms of a non-metal or metalloid to those atoms."], "caution": "The crystal's structure or ground state is in some doubt; see the notes after the results.", "structure": {"cell": {"a": 4.482, "c": 22.063}, "sites": [["Li", "3a", 0, 0, 0], ["Li", "3a", 0, 0, 0.3773], ["Mg", "3a", 0, 0, 0.1201], ["Mg", "3a", 0, 0, 0.6167], ["Mg", "3a", 0, 0, 0.8628], ["Si", "3a", 0, 0, 0.2456], ["Si", "3a", 0, 0, 0.7399]], "relaxed_in": "r²SCAN", "starting_structure": "a calculated one from the Materials Project"}, "values": {"mean_charges_e": {"Li": 0.85, "Mg": 1.52, "Si": -3.14}, "mean_basin_volumes_Å3": {"Li": 3.8, "Mg": 7.2, "Si": 49.3}}, "ground_state": {"method": "r²SCAN", "program": "our DFT code", "energy_above_hull_meV_per_atom": 11, "magnetic_order": "none"}, "notes_on_the_results": {"notes": ["The remaining notes are on the crystal's structure and ground state.", "In r²SCAN, a gap as narrow as this crystal's is often half the real one, or less."]}, "run_times": {"this_property": ["Our DFT code, r²SCAN single point with Bader charges (7 atoms, 338 k-points): 14 s on 4 vCPUs (Intel Xeon)."]}}